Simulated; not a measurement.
{"formula": "MgHf4InC2", "space_group": "P-6m2", "property": "orbital make-up of the electronic states", "method": {"name": "r²SCAN, with Löwdin's projections of the states", "program": "our DFT code", "known_error": "In our tests on 61 crystals, our DFT code and VASP agreed within 0.05 eV on a centre and 1 point on a share nine times in ten, but another choice of orbitals often changes a share by 10 to 60% of itself, and typically moves a centre by 0.1 eV, or by 0.3 for an early metal's d and 0.7 for a metal's p."}, "notes": ["Our DFT code projects the states on free atoms' orbitals, made orthogonal by Löwdin's method, and our own script averages over energy, so counts and shares are approximate.", "A shell's centre is the mean energy of the middle 80% of its filled states, over all its element's atoms, and its marks are the means around their 10% and 90% points. Its count includes its share of the bonds, so a formally empty shell has one too.", "Energies are from the Fermi level, and states are counted down to −17 eV. A shell may have gaps between its marks, so its centre is a mean and needn't be a level. Weight in a distant band can pull a mark far out, and the centre too.", "Densities of states are of both spins, and are converged to about 5%, except beside narrow peaks and in dips. Those at the Fermi level are averaged over about 0.1 eV, so beside a steep edge they take in its tail.", "The rest of the states lies in shells that aren't named, such as most elements' outer s, or in no orbital, as between the atoms. Most metals' empty p shells aren't projected on, so their neighbours' counts and shares take in part of that weight.", "These states are calculated without spin–orbit coupling, which would split Hf 5d and In 5p."], "structure": {"cell": {"a": 3.297, "c": 15.231}, "sites": [["Mg", "1a", 0, 0, 0], ["Hf", "2g", 0, 0, 0.3366], ["Hf", "2h", "1/3", "2/3", 0.1755], ["In", "1d", "1/3", "2/3", 0.5], ["C", "2i", "2/3", "1/3", 0.2567]], "relaxed_in": "r²SCAN", "starting_structure": "a calculated one from the Open Quantum Materials Database"}, "values": {"filled_shells": {"Hf 5d": {"electrons_per_atom": 3.0, "centre_eV": -2.48, "lower_mark_eV": null, "upper_mark_eV": -0.4}, "In 5s": {"electrons_per_atom": 1.1, "centre_eV": -5.42, "lower_mark_eV": -8.1, "upper_mark_eV": -2.2}, "In 5p": {"electrons_per_atom": 2.3, "centre_eV": -2.58, "lower_mark_eV": null, "upper_mark_eV": -0.8}, "C 2p": {"electrons_per_atom": 3.3, "centre_eV": -3.56, "lower_mark_eV": -5.2, "upper_mark_eV": -2.3}}, "states_at_the_fermi_level_per_eV_per_atom": 0.39, "mean_states_per_eV_per_atom_in_ranges_from_the_fermi_level": {"−1.5 to 0 eV": 0.62, "−0.3 to 0 eV": 0.56, "0 to 0.3 eV": 0.34, "0 to 1.5 eV": 0.34}, "shares_at_the_fermi_level_percent": {"Hf 5d": 73, "In 5p": 5, "C 2p": 4, "In 5s": 1, "the rest": 17}, "states_at_the_fermi_level_per_eV_per_atom_of_its_element": {"Hf 5d": 0.56, "In 5s": 0.03, "In 5p": 0.15, "C 2p": 0.067}}, "ground_state": {"method": "r²SCAN", "program": "our DFT code", "energy_above_hull_meV_per_atom": 26, "magnetic_order": "none"}, "notes_on_the_results": {"notes": ["Part of Hf 5d lies far down, among the s bands, which pull its lower mark down to −7.6 eV, so that isn't given as a value.", "Part of In 5p lies far down, among the s bands, which pull its lower mark down to −6.8 eV, so that isn't given as a value.", "Within 1.5 eV of the Fermi level the density of states, per eV and atom and averaged over about 0.1 eV, is highest (0.78) at −1.10 eV. It stays above half of that from −1.83 to −0.03 eV, which reaches beyond those 1.5 eV. Within 1.5 eV of the Fermi level it is lowest (0.26) at +0.35 eV."]}, "run_times": {"this_property": ["Our DFT code, r²SCAN single point with density of states (8 atoms, 432 k-points, 2,645-point k-mesh for the density of states): 89 s on 4 vCPUs (AMD EPYC)."]}}